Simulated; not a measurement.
{"formula": "LaRh2Ge", "space_group": "Cmcm", "property": "optical response and colour of a metal", "method": {"name": "r²SCAN", "program": "dft", "known_error": "In our tests on 21 metals, its reflectance near 633 nm missed the measured one by 4 percentage points in the median, but by 19 to 28 in copper, TiN and AuAl₂, and in an earlier test by 38 in VN."}, "notes": ["The spectrum is that of independent particles, without local fields or spin–orbit coupling. The free electrons' damping isn't calculated, but taken as 0.1 eV. The transitions between bands are smeared by 0.1 eV, and their lifetimes, which would smooth peaks and dips, are left out.", "A reflectance is a flat surface's at normal incidence, and the colour is that of its mirror reflection in daylight. They and ε are means over polarisations. The film is free-standing and has that mean ε, and the sunlight is AM1.5G. The sphere is far smaller than the wavelength, and a value for a range is a mean over photon energy.", "r²SCAN misplaces the f levels of La, so the transitions from or to them are unreliable.", "The lowest plasmon is taken as the first energy at which ε₁ rises through zero with an ε₂ under 2, or under 5 if that zero is sharp. The strongest peak of energy loss can lie far higher. Over 8 eV ε₁ often grazes zero, so the plasmon can be many eV wide, and another zero could have counted. Its energy hasn't been tested against measurement."], "structure": {"cell": {"a": 4.136, "b": 18.365, "c": 4.124}, "sites": [["La", "4c", 0, 0.0964, 0.25], ["Rh", "4c", 0, 0.4556, 0.25], ["Rh", "4c", 0, 0.7507, 0.25], ["Ge", "4c", 0, 0.3219, 0.25]], "relaxed_in": "r²SCAN", "starting_structure": "a calculated one from the Open Quantum Materials Database"}, "values": {"unscreened_plasma_energy_of_free_electrons_eV": 3.06, "least_unscreened_plasma_energy_over_polarisations_eV": 2.44, "polarisation_of_plasmon_and_onset": "along c", "lowest_plasmon_eV": 12.87, "interband_onset_eV": null, "reflectance_percent": {"450 nm": 51, "550 nm": 52, "633 nm": 52, "650 nm": 53}, "permittivity_at_633_nm": {"ε1": 3.9, "ε2": 21}, "interband_ε2": {"0.5 eV": 46, "0.75 eV": 31, "1 eV": 28, "1.25 eV": 33, "1.5 eV": 24, "2 eV": 21, "3 eV": 16, "5 eV": 7.5}, "colour_CIELAB": {"L*": 77, "a*": -1, "b*": 1, "C*": 1}, "sunlight_absorbed_by_an_opaque_piece_percent": 45, "daylight_through_a_10_nm_film_percent": 22, "width_of_hyperbolic_range_eV": 0.0, "absorption_of_a_small_sphere_in_water_um2_per_um3": {"400 to 700 nm": 13, "700 to 1350 nm": 4.8}, "mean_interband_ε2_from_800_to_2500_nm": 31}, "ground_state": {"method": "r²SCAN", "program": "dft", "energy_above_hull_meV_per_atom": 0, "magnetic_order": "none"}, "notes_on_the_results": {"notes": ["The free electrons' plasma energy is 3.06 eV (2.4 along a, 3.3 along b and 3.4 along c). The plasmon is given for light polarised along c, where the crystal conducts best. That polarisation's ε₁ first rises through zero at 0.70 eV, but with an ε₂ of 41 that is too damped to count as a plasmon. The lowest zero that is sharp, or has little loss, is the plasmon at 12.87 eV.", "For light polarised along c, the ε₂ of the transitions between bands is already over 1 at 0.3 eV, the lowest energy that is looked at, so no onset is given. A clear window, in which it stays under 1 just above the plasmon, is looked for only where the plasmon lies under 5 eV.", "At 633 nm, depending on the polarisation, it reflects 51% along a, 56% along b and 50% along c, a contrast of 7 points by the unrounded values.", "The absorption of a small sphere of it in water has no strong, clear peak between 0.5 and 5 eV, but rises to 62 μm² per μm³ by 5 eV. The sphere's plasmon needs ε₁ near −3.5 and a small ε₂.", "From 2.01 eV to 3.06 eV, ε₁ is negative for one polarisation and positive for another, and that is the widest of several such stretches. But to count as hyperbolic it has to be larger in size than ε₂ in both, and no such range is 0.05 eV wide. Within that stretch it comes nearest at 2.42 eV, where ε is 2.7 + 22i along a, −2.1 + 17i along b and 2.5 + 20i along c."]}, "run_times": {"this_property": ["r²SCAN single point with independent-particle optics (8 atoms, 432 k-points, 90 empty bands): 57 min on 4 vCPUs (AMD EPYC)."]}}